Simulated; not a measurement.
{"material": "amorphous Sc₀.₆Zr₀.₄O₁.₄₆N₀.₁₆ on GaN", "family": "amorphous insulators on GaN and silicon carbide", "design": {"channel": "GaN", "host": "Sc", "guest": "Zr", "share": 0.4, "nitrogen": 0.1}, "what": "one periodic stack of amorphous Sc₀.₆Zr₀.₄O₁.₄₆N₀.₁₆ and GaN(0001), with two interfaces", "formula": "Ga120Sc26Zr17H18N128O70", "method": "Quenched from the melt with the learned potential PET-MAD, and partly relaxed in r²SCAN with the channel's inner planes held. The barriers use this stack's line-up, HSE06 edges for the channel, and dielectric-dependent PBE0 edges for the vibrating glass. The channel is two mirrored halves, whose backs are capped with hydrogen and face each other across a gap.", "check_against_measurements": {"summary": "Barriers for holes were compared with 18 photoemission values from three groups, mostly of simple oxides on GaN. A change of insulator within one group's values was 0.63 eV off, against 1.03 eV for predicting no change, but among the metal oxides alone it was hardly better than predicting no change. Barriers for electrons failed the same check (1.6 eV off, no better than no change), and oxynitrides, the interface's own dipole and the other properties are unchecked.", "properties": {"barrier for holes": {"bar": "missed, with an error in a change of 0.63 eV, where 0.5 was allowed and predicting no change gives 1.03", "least_change_taken_as_resolved": "0.65 eV"}}, "failed": {"barrier for electrons": "an error in a change of 1.63 eV, against a bar of 0.50 and 1.60 for predicting no change"}}, "known_limit": "Against 12 measured cases on GaN and SiC, ten of this method's conduction edges were within about 0.8 eV, as often high as low. MgO's was about 3 eV too low, and that of an oxide of Al and Ti 1.5 eV too high. So a change in the barrier for electrons between insulators was no better than predicting none.", "caveats": ["By our own rule, a cell is partly crystallised if its cations' strongest Bragg peak is over half a perfect crystal's. Glassy ones have 0.15 to 0.4 of it, and some lie between.", "The hybrid's gaps of these glasses can miss those of real films by about 2 eV either way. Silica's is 9.9 eV against a measured 8.9 (Afanas'ev and Stesmans, 2000), and MgO's barriers on GaN are 2.3 eV for holes and 0.1 for electrons, against a measured 1.2 and 2.8 (Supardan and colleagues, 2019)."], "quench_ps": 13.8, "partly_crystallised": false, "strongest_bragg_peak_of_the_cations": 0.49, "barriers_ev": {"electrons": 1.667, "holes": -0.062}, "r2scan_gap_at_one_k_point_ev": 1.63, "largest_force_left_ev_angstrom": 0.11, "structure_from_learned_potential": {"lattice_angstrom": [[9.567, 5.524, 0.0], [-9.567, 5.524, 0.0], [0.0, 0.0, 46.938]], "sites_fractional": [["Ga", 0.9979, 0.4996, 0.5967], ["Ga", 0.1628, 0.8376, 0.5966], ["Ga", 0.9985, 0.9995, 0.5975], ["Ga", 0.1638, 0.3325, 0.5974], ["Ga", 0.3327, 0.6694, 0.5964], ["Ga", 0.3301, 0.1679, 0.5987], ["Ga", 0.5009, 0.5011, 0.5967], ["Ga", 0.6602, 0.8305, 0.5982], ["Ga", 0.4984, 0.0021, 0.5986], ["Ga", 0.6654, 0.3327, 0.5973], ["Ga", 0.8337, 0.6683, 0.5976], ["Ga", 0.8305, 0.1694, 0.5963], ["N", 0.1652, 0.6689, 0.5842], ["N", 0.332, 0.0026, 0.5847], ["N", 0.1633, 0.167, 0.584], ["N", 0.3324, 0.5006, 0.5848], ["N", 0.4964, 0.8354, 0.5835], ["N", 0.498, 0.333, 0.5844], ["N", 0.6663, 0.6672, 0.584], ["N", 0.8308, 0.9999, 0.5846], ["N", 0.6632, 0.1668, 0.5837], ["N", 0.8319, 0.5004, 0.5841], ["N", 0.9959, 0.8341, 0.5833], ["N", 0.9999, 0.3345, 0.5835], ["Ga", 0.1666, 0.6672, 0.5423], ["Ga", 0.3338, 0.0007, 0.5428], ["Ga", 0.1661, 0.1664, 0.5425], ["Ga", 0.3332, 0.5, 0.5424], ["Ga", 0.4999, 0.8342, 0.5423], ["Ga", 0.4995, 0.3328, 0.5425], ["Ga", 0.6668, 0.6671, 0.5424], ["Ga", 0.8329, 0.9996, 0.5427], ["Ga", 0.6659, 0.1664, 0.5422], ["Ga", 0.8331, 0.5001, 0.5423], ["Ga", 0.9992, 0.8335, 0.542], ["Ga", 0.0003, 0.3335, 0.542], ["N", 0.0, 0.5, 0.5288], ["N", 0.1667, 0.8333, 0.5288], ["N", 0.0, 0.0, 0.5288], ["N", 0.1667, 0.3333, 0.5288], ["N", 0.3333, 0.6667, 0.5288], ["N", 0.3333, 0.1667, 0.5288], ["N", 0.5, 0.5, 0.5288], ["N", 0.6667, 0.8333, 0.5288], ["N", 0.5, 0.0, 0.5288], ["N", 0.6667, 0.3333, 0.5288], ["N", 0.8333, 0.6667, 0.5288], ["N", 0.8333, 0.1667, 0.5288], ["Ga", 0.0, 0.5, 0.4871], ["Ga", 0.1667, 0.8333, 0.4871], ["Ga", 0.0, 0.0, 0.4871], ["Ga", 0.1667, 0.3333, 0.4871], ["Ga", 0.3333, 0.6667, 0.4871], ["Ga", 0.3333, 0.1667, 0.4871], ["Ga", 0.5, 0.5, 0.4871], ["Ga", 0.6667, 0.8333, 0.4871], ["Ga", 0.5, 0.0, 0.4871], ["Ga", 0.6667, 0.3333, 0.4871], ["Ga", 0.8333, 0.6667, 0.4871], ["Ga", 0.8333, 0.1667, 0.4871], ["N", 0.1667, 0.6667, 0.4735], ["N", 0.3333, 1.0, 0.4735], ["N", 0.1667, 0.1667, 0.4735], ["N", 0.3333, 0.5, 0.4735], ["N", 0.5, 0.8333, 0.4735], ["N", 0.5, 0.3333, 0.4735], ["N", 0.6667, 0.6667, 0.4735], ["N", 0.8333, 1.0, 0.4735], ["N", 0.6667, 0.1667, 0.4735], ["N", 0.8333, 0.5, 0.4735], ["N", 0.0, 0.8333, 0.4735], ["N", 1.0, 0.3333, 0.4735], ["Ga", 0.1667, 0.6667, 0.4318], ["Ga", 0.3333, 1.0, 0.4318], ["Ga", 0.1667, 0.1667, 0.4318], ["Ga", 0.3333, 0.5, 0.4318], ["Ga", 0.5, 0.8333, 0.4318], ["Ga", 0.5, 0.3333, 0.4318], ["Ga", 0.6667, 0.6667, 0.4318], ["Ga", 0.8333, 1.0, 0.4318], ["Ga", 0.6667, 0.1667, 0.4318], ["Ga", 0.8333, 0.5, 0.4318], ["Ga", 0.0, 0.8333, 0.4318], ["Ga", 1.0, 0.3333, 0.4318], ["N", 0.0, 0.5, 0.4181], ["N", 0.1667, 0.8333, 0.4181], ["N", 0.0, 0.0, 0.4181], ["N", 0.1667, 0.3333, 0.4181], ["N", 0.3333, 0.6667, 0.4181], ["N", 0.3333, 0.1667, 0.4181], ["N", 0.5, 0.5, 0.4181], ["N", 0.6667, 0.8333, 0.4181], ["N", 0.5, 0.0, 0.4181], ["N", 0.6667, 0.3333, 0.4181], ["N", 0.8333, 0.6667, 0.4181], ["N", 0.8333, 0.1667, 0.4181], ["Ga", 0.0, 0.5, 0.3764], ["Ga", 0.1667, 0.8333, 0.3764], ["Ga", 0.0, 0.0, 0.3764], ["Ga", 0.1667, 0.3333, 0.3764], ["Ga", 0.3333, 0.6667, 0.3764], ["Ga", 0.3333, 0.1667, 0.3764], ["Ga", 0.5, 0.5, 0.3764], ["Ga", 0.6667, 0.8333, 0.3764], ["Ga", 0.5, 0.0, 0.3764], ["Ga", 0.6667, 0.3333, 0.3764], ["Ga", 0.8333, 0.6667, 0.3764], ["Ga", 0.8333, 0.1667, 0.3764], ["N", 0.1667, 0.6667, 0.3628], ["N", 0.3333, 1.0, 0.3628], ["N", 0.1667, 0.1667, 0.3628], ["N", 0.3333, 0.5, 0.3628], ["N", 0.5, 0.8333, 0.3628], ["N", 0.5, 0.3333, 0.3628], ["N", 0.6667, 0.6667, 0.3628], ["N", 0.8333, 1.0, 0.3628], ["N", 0.6667, 0.1667, 0.3628], ["N", 0.8333, 0.5, 0.3628], ["N", 0.0, 0.8333, 0.3628], ["N", 1.0, 0.3333, 0.3628], ["H", 0.3333, 1.0, 0.3411], ["H", 0.1667, 0.1667, 0.3411], ["H", 0.3333, 0.5, 0.3411], ["H", 0.5, 0.8333, 0.3411], ["H", 0.6667, 0.6667, 0.3411], ["H", 0.6667, 0.1667, 0.3411], ["H", 0.8333, 0.5, 0.3411], ["H", 0.0, 0.8333, 0.3411], ["H", 1.0, 0.3333, 0.3411], ["Ga", 0.0008, 0.4965, 0.0009], ["Ga", 0.1682, 0.8347, 0.9986], ["Ga", 0.001, 0.996, 0.999], ["Ga", 0.1668, 0.3295, 0.0012], ["Ga", 0.3353, 0.6654, 0.0075], ["Ga", 0.3369, 0.1638, 0.0002], ["Ga", 0.5036, 0.4955, 0.0005], ["Ga", 0.6724, 0.8333, 0.0002], ["Ga", 0.5028, 0.0005, 0.9992], ["Ga", 0.6691, 0.3306, 1.0], ["Ga", 0.8387, 0.6664, 0.9993], ["Ga", 0.8364, 0.1648, 0.999], ["N", 0.1681, 0.6671, 0.0132], ["N", 0.3353, 0.9968, 0.0136], ["N", 0.1683, 0.1627, 0.0135], ["N", 0.3362, 0.4979, 0.0136], ["N", 0.5037, 0.833, 0.0132], ["N", 0.5023, 0.3299, 0.0141], ["N", 0.6692, 0.6648, 0.0136], ["N", 0.8369, 0.9997, 0.0135], ["N", 0.67, 0.1645, 0.0134], ["N", 0.8348, 0.4983, 0.0139], ["N", 0.0029, 0.8324, 0.0137], ["N", 0.001, 0.3305, 0.0143], ["Ga", 0.1649, 0.6672, 0.0559], ["Ga", 0.3336, 0.9996, 0.055], ["Ga", 0.1665, 0.1649, 0.0552], ["Ga", 0.3338, 0.4978, 0.0563], ["Ga", 0.5026, 0.8356, 0.056], ["Ga", 0.5004, 0.3326, 0.0555], ["Ga", 0.6677, 0.6666, 0.0551], ["Ga", 0.8346, 0.0008, 0.0551], ["Ga", 0.6677, 0.1671, 0.055], ["Ga", 0.8329, 0.5, 0.0553], ["Ga", 0.0003, 0.8334, 0.0551], ["Ga", 0.9993, 0.3325, 0.0555], ["N", 0.0, 0.5, 0.069], ["N", 0.1667, 0.8333, 0.069], ["N", 0.0, 0.0, 0.069], ["N", 0.1667, 0.3333, 0.069], ["N", 0.3333, 0.6667, 0.069], ["N", 0.3333, 0.1667, 0.069], ["N", 0.5, 0.5, 0.069], ["N", 0.6667, 0.8333, 0.069], ["N", 0.5, 0.0, 0.069], ["N", 0.6667, 0.3333, 0.069], ["N", 0.8333, 0.6667, 0.069], ["N", 0.8333, 0.1667, 0.069], ["Ga", 0.0, 0.5, 0.1107], ["Ga", 0.1667, 0.8333, 0.1107], ["Ga", 0.0, 0.0, 0.1107], ["Ga", 0.1667, 0.3333, 0.1107], ["Ga", 0.3333, 0.6667, 0.1107], ["Ga", 0.3333, 0.1667, 0.1107], ["Ga", 0.5, 0.5, 0.1107], ["Ga", 0.6667, 0.8333, 0.1107], ["Ga", 0.5, 0.0, 0.1107], ["Ga", 0.6667, 0.3333, 0.1107], ["Ga", 0.8333, 0.6667, 0.1107], ["Ga", 0.8333, 0.1667, 0.1107], ["N", 0.1667, 0.6667, 0.1243], ["N", 0.3333, 1.0, 0.1243], ["N", 0.1667, 0.1667, 0.1243], ["N", 0.3333, 0.5, 0.1243], ["N", 0.5, 0.8333, 0.1243], ["N", 0.5, 0.3333, 0.1243], ["N", 0.6667, 0.6667, 0.1243], ["N", 0.8333, 1.0, 0.1243], ["N", 0.6667, 0.1667, 0.1243], ["N", 0.8333, 0.5, 0.1243], ["N", 0.0, 0.8333, 0.1243], ["N", 1.0, 0.3333, 0.1243], ["Ga", 0.1667, 0.6667, 0.166], ["Ga", 0.3333, 1.0, 0.166], ["Ga", 0.1667, 0.1667, 0.166], ["Ga", 0.3333, 0.5, 0.166], ["Ga", 0.5, 0.8333, 0.166], ["Ga", 0.5, 0.3333, 0.166], ["Ga", 0.6667, 0.6667, 0.166], ["Ga", 0.8333, 1.0, 0.166], ["Ga", 0.6667, 0.1667, 0.166], ["Ga", 0.8333, 0.5, 0.166], ["Ga", 0.0, 0.8333, 0.166], ["Ga", 1.0, 0.3333, 0.166], ["N", 0.0, 0.5, 0.1796], ["N", 0.1667, 0.8333, 0.1796], ["N", 0.0, 0.0, 0.1796], ["N", 0.1667, 0.3333, 0.1796], ["N", 0.3333, 0.6667, 0.1796], ["N", 0.3333, 0.1667, 0.1796], ["N", 0.5, 0.5, 0.1796], ["N", 0.6667, 0.8333, 0.1796], ["N", 0.5, 0.0, 0.1796], ["N", 0.6667, 0.3333, 0.1796], ["N", 0.8333, 0.6667, 0.1796], ["N", 0.8333, 0.1667, 0.1796], ["Ga", 0.0, 0.5, 0.2213], ["Ga", 0.1667, 0.8333, 0.2213], ["Ga", 0.0, 0.0, 0.2213], ["Ga", 0.1667, 0.3333, 0.2213], ["Ga", 0.3333, 0.6667, 0.2213], ["Ga", 0.3333, 0.1667, 0.2213], ["Ga", 0.5, 0.5, 0.2213], ["Ga", 0.6667, 0.8333, 0.2213], ["Ga", 0.5, 0.0, 0.2213], ["Ga", 0.6667, 0.3333, 0.2213], ["Ga", 0.8333, 0.6667, 0.2213], ["Ga", 0.8333, 0.1667, 0.2213], ["N", 0.1667, 0.6667, 0.235], ["N", 0.3333, 1.0, 0.235], ["N", 0.1667, 0.1667, 0.235], ["N", 0.3333, 0.5, 0.235], ["N", 0.5, 0.8333, 0.235], ["N", 0.5, 0.3333, 0.235], ["N", 0.6667, 0.6667, 0.235], ["N", 0.8333, 1.0, 0.235], ["N", 0.6667, 0.1667, 0.235], ["N", 0.8333, 0.5, 0.235], ["N", 0.0, 0.8333, 0.235], ["N", 1.0, 0.3333, 0.235], ["H", 0.3333, 1.0, 0.2567], ["H", 0.1667, 0.1667, 0.2567], ["H", 0.3333, 0.5, 0.2567], ["H", 0.5, 0.8333, 0.2567], ["H", 0.6667, 0.6667, 0.2567], ["H", 0.6667, 0.1667, 0.2567], ["H", 0.8333, 0.5, 0.2567], ["H", 0.0, 0.8333, 0.2567], ["H", 1.0, 0.3333, 0.2567], ["Sc", 0.3481, 0.9825, 0.9343], ["Zr", 0.1265, 0.6278, 0.7218], ["O", 0.2009, 0.3066, 0.8638], ["O", 0.1657, 0.3386, 0.6382], ["Sc", 0.5052, 0.3232, 0.9335], ["Zr", 0.6661, 0.4993, 0.6595], ["O", 0.1911, 0.7885, 0.8534], ["N", 0.3501, 0.0197, 0.7995], ["O", 0.5057, 0.0062, 0.9604], ["Sc", 0.6164, 0.1784, 0.6675], ["N", 0.9865, 0.0609, 0.7936], ["Sc", 0.026, 0.2979, 0.8755], ["O", 0.3656, 0.6595, 0.8666], ["O", 0.9954, 0.6479, 0.9079], ["O", 0.1235, 0.9779, 0.6865], ["O", 0.5331, 0.5978, 0.7398], ["O", 0.4733, 0.6628, 0.6875], ["O", 0.1632, 0.3232, 0.9624], ["Zr", 0.216, 0.1381, 0.8762], ["O", 0.0158, 0.1741, 0.9134], ["Sc", 0.5224, 0.7539, 0.8292], ["O", 0.3945, 0.7747, 0.8007], ["O", 0.7543, 0.5363, 0.8537], ["O", 0.2766, 0.0984, 0.738], ["O", 0.5211, 0.9379, 0.8536], ["N", 0.6385, 0.8347, 0.6374], ["O", 0.529, 0.6365, 0.7952], ["O", 0.1291, 0.821, 0.6354], ["O", 0.1775, 0.0082, 0.9132], ["Sc", 0.6712, 0.1555, 0.934], ["O", 0.4977, 0.0078, 0.6384], ["O", 0.5409, 0.6608, 0.9068], ["O", 0.9895, 0.992, 0.6379], ["O", 0.5309, 0.3335, 0.8027], ["Sc", 0.8168, 0.9997, 0.6519], ["O", 0.4987, 0.4846, 0.8608], ["N", 0.3027, 0.6448, 0.7453], ["O", 0.5179, 0.4911, 0.9613], ["O", 0.9495, 0.492, 0.7382], ["Zr", 0.3384, 0.4928, 0.6609], ["O", 0.6744, 0.3287, 0.9601], ["O", 0.703, 0.7995, 0.8523], ["Sc", 0.5595, 0.3541, 0.8438], ["O", 0.3793, 0.151, 0.8567], ["O", 0.5064, 0.1583, 0.9163], ["Sc", 0.512, 0.832, 0.8934], ["O", 0.6895, 0.8343, 0.961], ["O", 0.8489, 0.3384, 0.9137], ["Zr", 0.8287, 0.0954, 0.7112], ["O", 0.0165, 0.4744, 0.8629], ["Zr", 0.495, 0.8456, 0.6617], ["Sc", 0.3521, 0.4799, 0.8874], ["Sc", 0.3483, 0.9636, 0.8405], ["O", 0.9889, 0.1712, 0.6797], ["O", 0.3244, 0.6669, 0.6374], ["Sc", 0.7665, 0.3489, 0.7259], ["O", 0.6823, 0.5008, 0.9137], ["O", 0.0007, 0.4865, 0.962], ["O", 0.6625, 0.3354, 0.6371], ["O", 0.473, 0.9549, 0.7571], ["Zr", 0.6958, 0.1126, 0.8384], ["O", 0.3367, 0.8218, 0.9085], ["O", 0.8411, 0.1617, 0.9591], ["Sc", 0.028, 0.3508, 0.9376], ["O", 0.1647, 0.8063, 0.7407], ["O", 0.6782, 0.9986, 0.9119], ["Zr", 0.1803, 0.6568, 0.8817], ["Zr", 0.1497, 0.6818, 0.6564], ["O", 0.444, 0.1082, 0.6938], ["O", 0.7623, 0.1764, 0.7427], ["O", 0.6934, 0.9337, 0.8071], ["O", 0.8356, 0.8195, 0.9133], ["O", 0.3326, 0.3013, 0.911], ["Sc", 0.8371, 0.4474, 0.8765], ["Sc", 0.5007, 0.4573, 0.7761], ["O", 0.3424, 0.1685, 0.9607], ["Zr", 0.6685, 0.6628, 0.9404], ["Sc", 0.9425, 0.8045, 0.6706], ["Sc", 0.8404, 0.9998, 0.9322], ["O", 0.8212, 0.2745, 0.6903], ["O", 0.8276, 0.6568, 0.6375], ["Sc", 0.2896, 0.844, 0.7762], ["O", 0.7519, 0.6469, 0.6905], ["N", 0.3007, 0.3512, 0.7584], ["Sc", 0.4386, 0.2627, 0.7149], ["O", 0.6947, 0.1689, 0.7977], ["O", 0.1711, 0.8485, 0.9593], ["Zr", 0.893, 0.9774, 0.8327], ["O", 0.0046, 0.9962, 0.9588], ["O", 0.6546, 0.0064, 0.6832], ["N", 0.878, 0.1361, 0.8505], ["O", 0.0111, 0.4973, 0.6363], ["Sc", 0.9823, 0.334, 0.6618], ["O", 0.053, 0.9929, 0.8561], ["O", 0.6844, 0.2701, 0.8572], ["Zr", 0.5011, 0.7632, 0.765], ["Sc", 0.8458, 0.4949, 0.9398], ["Zr", 0.3276, 0.4896, 0.7266], ["Sc", 0.6826, 0.6398, 0.8754], ["Zr", 0.1654, 0.1519, 0.6649], ["O", 0.0234, 0.6787, 0.6873], ["Sc", 0.1776, 0.1731, 0.9404], ["O", 0.301, 0.1701, 0.6368], ["O", 0.5779, 0.3157, 0.7478], ["O", 0.8328, 0.1808, 0.6357], ["Zr", 0.1403, 0.1429, 0.7618], ["Zr", 0.5253, 0.147, 0.7772], ["O", 0.6361, 0.3631, 0.6917], ["Sc", 0.8098, 0.0611, 0.7746], ["O", 0.5025, 0.4998, 0.6377], ["O", 0.3022, 0.802, 0.6865], ["N", 0.3236, 0.3476, 0.6902], ["O", 0.8304, 0.909, 0.6898], ["Sc", 0.2634, 0.9491, 0.7085], ["O", 0.1662, 0.5033, 0.6879], ["O", 0.9856, 0.1324, 0.7388], ["N", 0.8533, 0.6723, 0.9591], ["Sc", 0.6648, 0.7451, 0.7085], ["O", 0.1671, 0.4682, 0.9057], ["O", 0.6961, 0.8958, 0.7422], ["Zr", 0.0089, 0.8165, 0.9307]]}, "structure_after_r2scan": {"lattice_angstrom": [[9.567, 5.524, 0.0], [-9.567, 5.524, 0.0], [0.0, 0.0, 46.938]], "sites_fractional": [["Ga", 0.9973, 0.499, 0.597], ["Ga", 0.1621, 0.8361, 0.5968], ["Ga", 0.9974, 0.9985, 0.5977], ["Ga", 0.1631, 0.3319, 0.5979], ["Ga", 0.3315, 0.6687, 0.5967], ["Ga", 0.3291, 0.1671, 0.5989], ["Ga", 0.4995, 0.5002, 0.5972], ["Ga", 0.6595, 0.8304, 0.5987], ["Ga", 0.4974, 0.0017, 0.5989], ["Ga", 0.6646, 0.332, 0.5978], ["Ga", 0.8324, 0.6668, 0.598], ["Ga", 0.8305, 0.1688, 0.5965], ["N", 0.1642, 0.6677, 0.584], ["N", 0.3311, 0.0019, 0.5847], ["N", 0.1625, 0.1665, 0.5841], ["N", 0.3315, 0.5, 0.5848], ["N", 0.4953, 0.835, 0.5837], ["N", 0.4973, 0.3326, 0.5845], ["N", 0.6651, 0.6661, 0.5842], ["N", 0.8302, 0.9995, 0.5844], ["N", 0.6628, 0.1664, 0.5839], ["N", 0.8312, 0.4994, 0.5842], ["N", 0.9951, 0.833, 0.5835], ["N", 0.9997, 0.3344, 0.5836], ["Ga", 0.1665, 0.6669, 0.5424], ["Ga", 0.3336, 0.0006, 0.543], ["Ga", 0.1661, 0.1665, 0.5427], ["Ga", 0.3331, 0.4999, 0.5427], ["Ga", 0.4998, 0.8342, 0.5425], ["Ga", 0.4995, 0.3329, 0.5428], ["Ga", 0.6668, 0.667, 0.5427], ["Ga", 0.8329, 0.9996, 0.5429], ["Ga", 0.6657, 0.1664, 0.5425], ["Ga", 0.8329, 0.5, 0.5426], ["Ga", 0.999, 0.8333, 0.5423], ["Ga", 0.0003, 0.3335, 0.5423], ["N", 0.0, 0.5, 0.5288], ["N", 0.1667, 0.8333, 0.5288], ["N", 0.0, 0.0, 0.5288], ["N", 0.1667, 0.3333, 0.5288], ["N", 0.3333, 0.6667, 0.5288], ["N", 0.3333, 0.1667, 0.5288], ["N", 0.5, 0.5, 0.5288], ["N", 0.6667, 0.8333, 0.5288], ["N", 0.5, 0.0, 0.5288], ["N", 0.6667, 0.3333, 0.5288], ["N", 0.8333, 0.6667, 0.5288], ["N", 0.8333, 0.1667, 0.5288], ["Ga", 0.0, 0.5, 0.4871], ["Ga", 0.1667, 0.8333, 0.4871], ["Ga", 0.0, 0.0, 0.4871], ["Ga", 0.1667, 0.3333, 0.4871], ["Ga", 0.3333, 0.6667, 0.4871], ["Ga", 0.3333, 0.1667, 0.4871], ["Ga", 0.5, 0.5, 0.4871], ["Ga", 0.6667, 0.8333, 0.4871], ["Ga", 0.5, 0.0, 0.4871], ["Ga", 0.6667, 0.3333, 0.4871], ["Ga", 0.8333, 0.6667, 0.4871], ["Ga", 0.8333, 0.1667, 0.4871], ["N", 0.1667, 0.6667, 0.4735], ["N", 0.3333, 1.0, 0.4735], ["N", 0.1667, 0.1667, 0.4735], ["N", 0.3333, 0.5, 0.4735], ["N", 0.5, 0.8333, 0.4735], ["N", 0.5, 0.3333, 0.4735], ["N", 0.6667, 0.6667, 0.4735], ["N", 0.8333, 1.0, 0.4735], ["N", 0.6667, 0.1667, 0.4735], ["N", 0.8333, 0.5, 0.4735], ["N", 0.0, 0.8333, 0.4735], ["N", 1.0, 0.3333, 0.4735], ["Ga", 0.1667, 0.6667, 0.4318], ["Ga", 0.3333, 1.0, 0.4318], ["Ga", 0.1667, 0.1667, 0.4318], ["Ga", 0.3333, 0.5, 0.4318], ["Ga", 0.5, 0.8333, 0.4318], ["Ga", 0.5, 0.3333, 0.4318], ["Ga", 0.6667, 0.6667, 0.4318], ["Ga", 0.8333, 1.0, 0.4318], ["Ga", 0.6667, 0.1667, 0.4318], ["Ga", 0.8333, 0.5, 0.4318], ["Ga", 0.0, 0.8333, 0.4318], ["Ga", 1.0, 0.3333, 0.4318], ["N", 0.0, 0.5, 0.4181], ["N", 0.1667, 0.8333, 0.4181], ["N", 0.0, 0.0, 0.4181], ["N", 0.1667, 0.3333, 0.4181], ["N", 0.3333, 0.6667, 0.4181], ["N", 0.3333, 0.1667, 0.4181], ["N", 0.5, 0.5, 0.4181], ["N", 0.6667, 0.8333, 0.4181], ["N", 0.5, 0.0, 0.4181], ["N", 0.6667, 0.3333, 0.4181], ["N", 0.8333, 0.6667, 0.4181], ["N", 0.8333, 0.1667, 0.4181], ["Ga", 0.0, 0.5, 0.3764], ["Ga", 0.1667, 0.8333, 0.3764], ["Ga", 0.0, 0.0, 0.3764], ["Ga", 0.1667, 0.3333, 0.3764], ["Ga", 0.3333, 0.6667, 0.3764], ["Ga", 0.3333, 0.1667, 0.3764], ["Ga", 0.5, 0.5, 0.3764], ["Ga", 0.6667, 0.8333, 0.3764], ["Ga", 0.5, 0.0, 0.3764], ["Ga", 0.6667, 0.3333, 0.3764], ["Ga", 0.8333, 0.6667, 0.3764], ["Ga", 0.8333, 0.1667, 0.3764], ["N", 0.1667, 0.6667, 0.3628], ["N", 0.3333, 1.0, 0.3628], ["N", 0.1667, 0.1667, 0.3628], ["N", 0.3333, 0.5, 0.3628], ["N", 0.5, 0.8333, 0.3628], ["N", 0.5, 0.3333, 0.3628], ["N", 0.6667, 0.6667, 0.3628], ["N", 0.8333, 1.0, 0.3628], ["N", 0.6667, 0.1667, 0.3628], ["N", 0.8333, 0.5, 0.3628], ["N", 0.0, 0.8333, 0.3628], ["N", 1.0, 0.3333, 0.3628], ["H", 0.3333, 1.0, 0.3411], ["H", 0.1667, 0.1667, 0.3411], ["H", 0.3333, 0.5, 0.3411], ["H", 0.5, 0.8333, 0.3411], ["H", 0.6667, 0.6667, 0.3411], ["H", 0.6667, 0.1667, 0.3411], ["H", 0.8333, 0.5, 0.3411], ["H", 0.0, 0.8333, 0.3411], ["H", 1.0, 0.3333, 0.3411], ["Ga", 0.001, 0.4978, 0.0007], ["Ga", 0.169, 0.837, 0.9985], ["Ga", 0.0017, 0.9979, 0.9988], ["Ga", 0.167, 0.3313, 0.0011], ["Ga", 0.3359, 0.6672, 0.0067], ["Ga", 0.3377, 0.1662, 0.0001], ["Ga", 0.5048, 0.4979, 0.0003], ["Ga", 0.6731, 0.8352, 1.0], ["Ga", 0.5034, 0.0026, 0.999], ["Ga", 0.6699, 0.3327, 0.9996], ["Ga", 0.8397, 0.6683, 0.9989], ["Ga", 0.8369, 0.1664, 0.9987], ["N", 0.1687, 0.6688, 0.0131], ["N", 0.3362, 0.9992, 0.0136], ["N", 0.1691, 0.1647, 0.0135], ["N", 0.3368, 0.4997, 0.0136], ["N", 0.5043, 0.8348, 0.0131], ["N", 0.5034, 0.3321, 0.014], ["N", 0.6701, 0.667, 0.0136], ["N", 0.8378, 0.0016, 0.0134], ["N", 0.6709, 0.1665, 0.0133], ["N", 0.8355, 0.4999, 0.0139], ["N", 0.004, 0.8348, 0.0137], ["N", 0.0014, 0.332, 0.0142], ["Ga", 0.165, 0.6674, 0.0557], ["Ga", 0.3335, 0.9999, 0.0549], ["Ga", 0.1666, 0.1653, 0.055], ["Ga", 0.3339, 0.4983, 0.056], ["Ga", 0.5027, 0.8359, 0.0557], ["Ga", 0.5006, 0.3327, 0.0553], ["Ga", 0.6679, 0.6669, 0.0549], ["Ga", 0.8348, 0.0011, 0.0549], ["Ga", 0.6678, 0.1672, 0.0548], ["Ga", 0.8328, 0.5001, 0.0551], ["Ga", 0.0002, 0.8337, 0.0549], ["Ga", 0.9992, 0.3324, 0.0553], ["N", 0.0, 0.5, 0.069], ["N", 0.1667, 0.8333, 0.069], ["N", 0.0, 0.0, 0.069], ["N", 0.1667, 0.3333, 0.069], ["N", 0.3333, 0.6667, 0.069], ["N", 0.3333, 0.1667, 0.069], ["N", 0.5, 0.5, 0.069], ["N", 0.6667, 0.8333, 0.069], ["N", 0.5, 0.0, 0.069], ["N", 0.6667, 0.3333, 0.069], ["N", 0.8333, 0.6667, 0.069], ["N", 0.8333, 0.1667, 0.069], ["Ga", 0.0, 0.5, 0.1107], ["Ga", 0.1667, 0.8333, 0.1107], ["Ga", 0.0, 0.0, 0.1107], ["Ga", 0.1667, 0.3333, 0.1107], ["Ga", 0.3333, 0.6667, 0.1107], ["Ga", 0.3333, 0.1667, 0.1107], ["Ga", 0.5, 0.5, 0.1107], ["Ga", 0.6667, 0.8333, 0.1107], ["Ga", 0.5, 0.0, 0.1107], ["Ga", 0.6667, 0.3333, 0.1107], ["Ga", 0.8333, 0.6667, 0.1107], ["Ga", 0.8333, 0.1667, 0.1107], ["N", 0.1667, 0.6667, 0.1243], ["N", 0.3333, 1.0, 0.1243], ["N", 0.1667, 0.1667, 0.1243], ["N", 0.3333, 0.5, 0.1243], ["N", 0.5, 0.8333, 0.1243], ["N", 0.5, 0.3333, 0.1243], ["N", 0.6667, 0.6667, 0.1243], ["N", 0.8333, 1.0, 0.1243], ["N", 0.6667, 0.1667, 0.1243], ["N", 0.8333, 0.5, 0.1243], ["N", 0.0, 0.8333, 0.1243], ["N", 1.0, 0.3333, 0.1243], ["Ga", 0.1667, 0.6667, 0.166], ["Ga", 0.3333, 1.0, 0.166], ["Ga", 0.1667, 0.1667, 0.166], ["Ga", 0.3333, 0.5, 0.166], ["Ga", 0.5, 0.8333, 0.166], ["Ga", 0.5, 0.3333, 0.166], ["Ga", 0.6667, 0.6667, 0.166], ["Ga", 0.8333, 1.0, 0.166], ["Ga", 0.6667, 0.1667, 0.166], ["Ga", 0.8333, 0.5, 0.166], ["Ga", 0.0, 0.8333, 0.166], ["Ga", 1.0, 0.3333, 0.166], ["N", 0.0, 0.5, 0.1796], ["N", 0.1667, 0.8333, 0.1796], ["N", 0.0, 0.0, 0.1796], ["N", 0.1667, 0.3333, 0.1796], ["N", 0.3333, 0.6667, 0.1796], ["N", 0.3333, 0.1667, 0.1796], ["N", 0.5, 0.5, 0.1796], ["N", 0.6667, 0.8333, 0.1796], ["N", 0.5, 0.0, 0.1796], ["N", 0.6667, 0.3333, 0.1796], ["N", 0.8333, 0.6667, 0.1796], ["N", 0.8333, 0.1667, 0.1796], ["Ga", 0.0, 0.5, 0.2213], ["Ga", 0.1667, 0.8333, 0.2213], ["Ga", 0.0, 0.0, 0.2213], ["Ga", 0.1667, 0.3333, 0.2213], ["Ga", 0.3333, 0.6667, 0.2213], ["Ga", 0.3333, 0.1667, 0.2213], ["Ga", 0.5, 0.5, 0.2213], ["Ga", 0.6667, 0.8333, 0.2213], ["Ga", 0.5, 0.0, 0.2213], ["Ga", 0.6667, 0.3333, 0.2213], ["Ga", 0.8333, 0.6667, 0.2213], ["Ga", 0.8333, 0.1667, 0.2213], ["N", 0.1667, 0.6667, 0.235], ["N", 0.3333, 1.0, 0.235], ["N", 0.1667, 0.1667, 0.235], ["N", 0.3333, 0.5, 0.235], ["N", 0.5, 0.8333, 0.235], ["N", 0.5, 0.3333, 0.235], ["N", 0.6667, 0.6667, 0.235], ["N", 0.8333, 1.0, 0.235], ["N", 0.6667, 0.1667, 0.235], ["N", 0.8333, 0.5, 0.235], ["N", 0.0, 0.8333, 0.235], ["N", 1.0, 0.3333, 0.235], ["H", 0.3333, 1.0, 0.2567], ["H", 0.1667, 0.1667, 0.2567], ["H", 0.3333, 0.5, 0.2567], ["H", 0.5, 0.8333, 0.2567], ["H", 0.6667, 0.6667, 0.2567], ["H", 0.6667, 0.1667, 0.2567], ["H", 0.8333, 0.5, 0.2567], ["H", 0.0, 0.8333, 0.2567], ["H", 1.0, 0.3333, 0.2567], ["Sc", 0.3483, 0.986, 0.9342], ["Zr", 0.1328, 0.6278, 0.7228], ["O", 0.2019, 0.3105, 0.8636], ["O", 0.166, 0.3378, 0.6384], ["Sc", 0.5053, 0.3269, 0.9336], ["Zr", 0.6614, 0.4971, 0.6599], ["O", 0.1927, 0.7902, 0.8536], ["N", 0.3709, 0.0247, 0.8015], ["O", 0.5058, 0.0102, 0.9605], ["Sc", 0.6119, 0.1767, 0.6684], ["N", 0.9862, 0.0571, 0.7935], ["Sc", 0.0255, 0.2988, 0.8748], ["O", 0.3648, 0.6606, 0.8672], ["O", 0.9988, 0.6528, 0.9085], ["O", 0.1207, 0.9786, 0.686], ["O", 0.5375, 0.5954, 0.7401], ["O", 0.4775, 0.6637, 0.6873], ["O", 0.162, 0.325, 0.9624], ["Zr", 0.2136, 0.141, 0.8763], ["O", 0.0171, 0.1768, 0.9133], ["Sc", 0.5225, 0.7471, 0.8295], ["O", 0.3958, 0.7661, 0.801], ["O", 0.7529, 0.5329, 0.8541], ["O", 0.2662, 0.0922, 0.7377], ["O", 0.5227, 0.9366, 0.8544], ["N", 0.6399, 0.8362, 0.6376], ["O", 0.5372, 0.6364, 0.7954], ["O", 0.1313, 0.8182, 0.6354], ["O", 0.1779, 0.0115, 0.9135], ["Sc", 0.6715, 0.1579, 0.9338], ["O", 0.4973, 0.0079, 0.6385], ["O", 0.5422, 0.6631, 0.9069], ["O", 0.9886, 0.9923, 0.6377], ["O", 0.5412, 0.3343, 0.8029], ["Sc", 0.8175, 0.0002, 0.6526], ["O", 0.4985, 0.4869, 0.8606], ["N", 0.3076, 0.641, 0.7451], ["O", 0.519, 0.4951, 0.9614], ["O", 0.953, 0.4899, 0.7376], ["Zr", 0.3364, 0.494, 0.662], ["O", 0.6753, 0.3321, 0.9601], ["O", 0.7067, 0.7966, 0.8518], ["Sc", 0.5576, 0.3514, 0.8441], ["O", 0.3781, 0.155, 0.8575], ["O", 0.5074, 0.1623, 0.9163], ["Sc", 0.5109, 0.8337, 0.8935], ["O", 0.689, 0.8361, 0.961], ["O", 0.849, 0.3395, 0.9136], ["Zr", 0.826, 0.0946, 0.712], ["O", 0.0171, 0.4752, 0.8627], ["Zr", 0.4946, 0.8459, 0.6621], ["Sc", 0.3527, 0.4832, 0.8873], ["Sc", 0.3537, 0.9677, 0.8428], ["O", 0.9866, 0.1702, 0.6802], ["O", 0.3248, 0.6684, 0.6373], ["Sc", 0.7672, 0.3504, 0.7256], ["O", 0.6817, 0.5031, 0.914], ["O", 0.9987, 0.4867, 0.962], ["O", 0.6605, 0.3347, 0.6373], ["O", 0.4814, 0.9522, 0.7588], ["Zr", 0.697, 0.1081, 0.8379], ["O", 0.3375, 0.827, 0.9085], ["O", 0.8408, 0.1631, 0.959], ["Sc", 0.0285, 0.3535, 0.9372], ["O", 0.1741, 0.8055, 0.742], ["O", 0.6781, 0.0007, 0.9122], ["Zr", 0.1777, 0.6577, 0.8822], ["Zr", 0.1492, 0.6796, 0.6573], ["O", 0.4398, 0.1033, 0.6946], ["O", 0.7535, 0.1747, 0.7425], ["O", 0.6939, 0.9346, 0.8078], ["O", 0.8364, 0.8217, 0.9135], ["O", 0.3328, 0.3046, 0.9114], ["Sc", 0.8332, 0.4395, 0.8756], ["Sc", 0.509, 0.456, 0.7766], ["O", 0.343, 0.1722, 0.9607], ["Zr", 0.669, 0.6658, 0.9402], ["Sc", 0.9407, 0.8029, 0.671], ["Sc", 0.8406, 0.0027, 0.9319], ["O", 0.8177, 0.273, 0.6903], ["O", 0.8248, 0.6538, 0.6376], ["Sc", 0.2983, 0.8476, 0.7781], ["O", 0.7531, 0.6449, 0.6906], ["N", 0.3081, 0.349, 0.7591], ["Sc", 0.435, 0.2573, 0.7159], ["O", 0.7131, 0.1777, 0.7976], ["O", 0.1724, 0.8529, 0.9595], ["Zr", 0.8932, 0.9739, 0.833], ["O", 0.0054, 0.999, 0.9589], ["O", 0.6543, 0.006, 0.6832], ["N", 0.878, 0.1327, 0.8511], ["O", 0.0107, 0.497, 0.6364], ["Sc", 0.9807, 0.3337, 0.6623], ["O", 0.0544, 0.9923, 0.8561], ["O", 0.6821, 0.2647, 0.8568], ["Zr", 0.5057, 0.7617, 0.7655], ["Sc", 0.8468, 0.4981, 0.9393], ["Zr", 0.3335, 0.4859, 0.7276], ["Sc", 0.6837, 0.6384, 0.8755], ["Zr", 0.1653, 0.1536, 0.665], ["O", 0.03, 0.6884, 0.6885], ["Sc", 0.1781, 0.1764, 0.9403], ["O", 0.3008, 0.1689, 0.6369], ["O", 0.5792, 0.3139, 0.7481], ["O", 0.8363, 0.1809, 0.6355], ["Zr", 0.1392, 0.1443, 0.7619], ["Zr", 0.5413, 0.1494, 0.7774], ["O", 0.6304, 0.3598, 0.6919], ["Sc", 0.8126, 0.0643, 0.7753], ["O", 0.4988, 0.4985, 0.6378], ["O", 0.3048, 0.8015, 0.6866], ["N", 0.3218, 0.3459, 0.6905], ["O", 0.8315, 0.9082, 0.6904], ["Sc", 0.2555, 0.9442, 0.7085], ["O", 0.1637, 0.505, 0.6868], ["O", 0.9846, 0.1419, 0.7401], ["N", 0.8537, 0.6741, 0.9591], ["Sc", 0.6676, 0.7448, 0.7091], ["O", 0.1671, 0.4715, 0.906], ["O", 0.6991, 0.8962, 0.7422], ["Zr", 0.01, 0.8201, 0.9307]]}, "definitions": "The barrier for holes is the channel's valence edge less the insulator's, and that for electrons is the insulator's conduction edge less the channel's. By our own rule, the glass's valence edge passes over one filled level for every 20 anions, which in oxides usually puts it 0.2 to 0.7 eV under the highest, and with nitrogen can put it further. Its conduction edge passes over up to as many empty levels that are spread over fewer than ten atoms.", "run_times": ["r²SCAN and HSE06 on the channel's crystal (4 atoms): 11 s on 16 vCPUs (Intel Xeon).", "melt, quench and vibrations of the glass with PET-MAD, 6 runs (105 atoms): 2,000 to 2,181 s each on 4 vCPUs (AMD EPYC).", "r²SCAN relaxation of the glass in the DFT code, 6 runs (105 atoms): 146 to 685 s each on 16 vCPUs (AMD EPYC, Intel Xeon).", "levels of the glass in the DFT code, once with HSE06 and twice with dielectric-dependent PBE0, 6 runs (105 atoms): 254 to 1,085 s each on 16 vCPUs (AMD EPYC, Intel Xeon).", "melt and quench of the insulator on the channel with PET-MAD, 10 runs (289 atoms): 941 to 1,762 s each on 16 vCPUs (AMD EPYC, Intel Xeon).", "r²SCAN relaxation of the stack in the DFT code, 10 runs (379 atoms): 388 to 1,444 s each on 16 vCPUs (AMD EPYC, Intel Xeon)."]}